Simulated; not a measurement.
{"series": "Guests in NbSi₂, on the Nb site", "what_changes": "the guest", "about": "These values are gathered from the members' own records, and the series may have further members that aren't given here. A pair of members is compared in the methods that have both. The methods disagree on it if two put it in opposite orders, each by more than any stated margin, and it's otherwise too close to tell if one is within that margin. Signs are counted likewise. A percentage is null where the mean size is within the margin. Agreement between methods doesn't show that they're right.", "quantities": [{"quantity": "the solution energy from the guest's element, with the replaced atom going to its own pure element, in eV", "methods_and_checks": ["Calculated in the DFT code at 0 K, at r²SCAN's structures, which began from a learned potential's search. The other methods are single points. These solution energies haven't been checked against measurements."], "members": [{"member": "Li", "r²SCAN": 2.68, "PBEsol": 2.51, "RPBE": 2.41, "optB86b-vdW": 2.37}, {"member": "Be", "r²SCAN": 3.97, "PBEsol": 3.72, "RPBE": 3.59, "optB86b-vdW": 3.63}, {"member": "Na", "r²SCAN": 4.26, "PBEsol": 4.17, "RPBE": 4.14, "optB86b-vdW": 3.91}, {"member": "Mg", "r²SCAN": 3.01, "PBEsol": 2.86, "RPBE": 2.78, "optB86b-vdW": 2.72}, {"member": "Al", "r²SCAN": 3.32, "PBEsol": 3.1, "RPBE": 3.05, "optB86b-vdW": 3.07}, {"member": "K", "r²SCAN": 7.41, "PBEsol": 6.93, "RPBE": 7.17, "optB86b-vdW": 6.57}, {"member": "Ca", "r²SCAN": 3.31, "PBEsol": 2.98, "RPBE": 3.14, "optB86b-vdW": 2.72}, {"member": "Sc", "r²SCAN": 0.57, "PBEsol": 0.44, "RPBE": 0.53, "optB86b-vdW": 0.32}, {"member": "Ti", "r²SCAN": -0.03, "PBEsol": -0.09, "RPBE": -0.03, "optB86b-vdW": -0.11}, {"member": "V", "r²SCAN": 0.51, "PBEsol": 0.47, "RPBE": 0.46, "optB86b-vdW": 0.48}, {"member": "Cr", "r²SCAN": 1.58, "PBEsol": 1.29, "RPBE": 1.27, "optB86b-vdW": 1.31}, {"member": "Mn", "r²SCAN": 1.74, "PBEsol": 1.49, "RPBE": 1.45, "optB86b-vdW": 1.5}, {"member": "Fe", "r²SCAN": 2.41, "PBEsol": 1.78, "RPBE": 1.87, "optB86b-vdW": 1.84}, {"member": "Co", "r²SCAN": 2.53, "PBEsol": 2.03, "RPBE": 2.03, "optB86b-vdW": 2.06}, {"member": "Ni", "r²SCAN": 2.66, "PBEsol": 2.32, "RPBE": 2.25, "optB86b-vdW": 2.32}, {"member": "Cu", "r²SCAN": 3.59, "PBEsol": 3.29, "RPBE": 3.19, "optB86b-vdW": 3.25}, {"member": "Zn", "r²SCAN": 3.97, "PBEsol": 3.67, "RPBE": 3.61, "optB86b-vdW": 3.64}, {"member": "Ga", "r²SCAN": 4.48, "PBEsol": 4.08, "RPBE": 4.08, "optB86b-vdW": 4.08}, {"member": "Ge", "r²SCAN": 5.32, "PBEsol": 4.69, "RPBE": 4.74, "optB86b-vdW": 4.68}, {"member": "Y", "r²SCAN": 1.9, "PBEsol": 1.65, "RPBE": 1.7, "optB86b-vdW": 1.47}, {"member": "Zr", "r²SCAN": 0.18, "PBEsol": 0.09, "RPBE": 0.12, "optB86b-vdW": 0.02}, {"member": "Mo", "r²SCAN": 0.42, "PBEsol": 0.36, "RPBE": 0.38, "optB86b-vdW": 0.4}, {"member": "Ru", "r²SCAN": 0.85, "PBEsol": 0.77, "RPBE": 0.76, "optB86b-vdW": 0.82}, {"member": "Rh", "r²SCAN": 1.09, "PBEsol": 0.93, "RPBE": 0.92, "optB86b-vdW": 0.97}, {"member": "Pd", "r²SCAN": 2.12, "PBEsol": 1.79, "RPBE": 1.83, "optB86b-vdW": 1.83}, {"member": "Ag", "r²SCAN": 4.1, "PBEsol": 3.64, "RPBE": 3.71, "optB86b-vdW": 3.65}, {"member": "Cd", "r²SCAN": 4.62, "PBEsol": 4.25, "RPBE": 4.33, "optB86b-vdW": 4.22}, {"member": "In", "r²SCAN": 4.88, "PBEsol": 4.57, "RPBE": 4.66, "optB86b-vdW": 4.57}, {"member": "Sn", "r²SCAN": 5.5, "PBEsol": 5.07, "RPBE": 5.1, "optB86b-vdW": 5.07}, {"member": "Sb", "r²SCAN": 6.25, "PBEsol": 5.58, "RPBE": 5.59, "optB86b-vdW": 5.56}, {"member": "La", "r²SCAN": 4.53, "PBEsol": 4.11, "RPBE": 4.0, "optB86b-vdW": 3.86}, {"member": "Hf", "r²SCAN": 0.21, "PBEsol": 0.17, "RPBE": 0.23, "optB86b-vdW": 0.12}, {"member": "Ta", "r²SCAN": 0.22, "PBEsol": 0.22, "RPBE": 0.23, "optB86b-vdW": 0.22}, {"member": "W", "r²SCAN": 0.89, "PBEsol": 0.8, "RPBE": 0.83, "optB86b-vdW": 0.84}, {"member": "Re", "r²SCAN": 0.91, "PBEsol": 0.88, "RPBE": 0.9, "optB86b-vdW": 0.93}, {"member": "Os", "r²SCAN": 1.31, "PBEsol": 1.25, "RPBE": 1.24, "optB86b-vdW": 1.28}, {"member": "Ir", "r²SCAN": 1.31, "PBEsol": 1.19, "RPBE": 1.18, "optB86b-vdW": 1.22}, {"member": "Pt", "r²SCAN": 1.91, "PBEsol": 1.66, "RPBE": 1.68, "optB86b-vdW": 1.7}, {"member": "Au", "r²SCAN": 3.82, "PBEsol": 3.36, "RPBE": 3.43, "optB86b-vdW": 3.4}, {"member": "Bi", "r²SCAN": 6.85, "PBEsol": 6.18, "RPBE": 6.19, "optB86b-vdW": 6.08}], "agreement": {"margin": 0.05, "all methods": {"on_each_member's_sign": {"agree": 38, "disagree": 0, "too_close_to_tell": 2}, "on_each_pair's_order": {"agree": 757, "disagree": 6, "too_close_to_tell": 17}}, "PBEsol against r²SCAN": {"on_each_member's_sign": {"agree": 39, "disagree": 0, "too_close_to_tell": 1}, "on_each_pair's_order": {"agree": 761, "disagree": 3, "too_close_to_tell": 16}, "mean_difference": -0.273, "mean_absolute_difference_as_percent_of_the_mean_size": 9.8, "mean_absolute_difference_in_changes_between_members_as_percent_of_their_mean_size": 9.6}, "RPBE against r²SCAN": {"on_each_member's_sign": {"agree": 39, "disagree": 0, "too_close_to_tell": 1}, "on_each_pair's_order": {"agree": 763, "disagree": 2, "too_close_to_tell": 15}, "mean_difference": -0.261, "mean_absolute_difference_as_percent_of_the_mean_size": 9.4, "mean_absolute_difference_in_changes_between_members_as_percent_of_their_mean_size": 9.6}, "optB86b-vdW against r²SCAN": {"on_each_member's_sign": {"agree": 38, "disagree": 0, "too_close_to_tell": 2}, "on_each_pair's_order": {"agree": 759, "disagree": 2, "too_close_to_tell": 19}, "mean_difference": -0.314, "mean_absolute_difference_as_percent_of_the_mean_size": 11.3, "mean_absolute_difference_in_changes_between_members_as_percent_of_their_mean_size": 11.2}}}, {"quantity": "the migration barrier of the guest and a vacancy as a pair, along the easiest direction, in eV", "methods_and_checks": ["Calculated in the DFT code at 0 K, at r²SCAN's structures, which began from a learned potential's search. The other methods are single points. In compounds, activation energies were on average 51% off the measured ones, and 9 of 10 were too high. That misses our mark for the values."], "members": [{"member": "Sc", "note": "A host atom's hop limits the path, and atoms can take wrong sites well under its top. Cycles with two host atoms on wrong sites weren't tried, so the barrier is an upper bound. Its own record lists a doubt.", "r²SCAN": 4.77, "PBEsol": 5.04, "RPBE": 4.66, "optB86b-vdW": 4.86}, {"member": "Ti", "note": "A host atom's hop limits the path, and atoms can take wrong sites well under its top. Cycles with two host atoms on wrong sites weren't tried, so the barrier is an upper bound. Its own record lists a doubt.", "r²SCAN": 4.73, "PBEsol": 4.79, "RPBE": 4.52, "optB86b-vdW": 4.58}, {"member": "V", "note": "A host atom's hop limits the path, and atoms can take wrong sites well under its top. Cycles with two host atoms on wrong sites weren't tried, so the barrier is an upper bound. Its own record lists a doubt.", "r²SCAN": 4.99, "PBEsol": 4.96, "RPBE": 4.7, "optB86b-vdW": 4.8}, {"member": "Cr", "note": "A host atom's hop limits the path, and atoms can take wrong sites well under its top. Cycles with two host atoms on wrong sites weren't tried, so the barrier is an upper bound. Its own record lists a doubt.", "r²SCAN": 4.94, "PBEsol": 5.01, "RPBE": 4.71, "optB86b-vdW": 4.76}, {"member": "Mn", "note": "A host atom's hop limits the path, and atoms can take wrong sites well under its top. Cycles with two host atoms on wrong sites weren't tried, so the barrier is an upper bound. Its own record lists a doubt.", "r²SCAN": 4.71, "PBEsol": 4.97, "RPBE": 4.61, "optB86b-vdW": 4.74}, {"member": "Fe", "note": "A host atom's hop limits the path, and atoms can take wrong sites well under its top. Cycles with two host atoms on wrong sites weren't tried, so the barrier is an upper bound. Its own record lists a doubt.", "r²SCAN": 4.77, "PBEsol": 4.9, "RPBE": 4.62, "optB86b-vdW": 4.7}, {"member": "Co", "note": "A host atom's hop limits the path, and atoms can take wrong sites well under its top. Cycles with two host atoms on wrong sites weren't tried, so the barrier is an upper bound. Its own record lists a doubt.", "r²SCAN": 4.67, "PBEsol": 4.72, "RPBE": 4.45, "optB86b-vdW": 4.51}, {"member": "Ni", "note": "A host atom's hop limits the path, and atoms can take wrong sites well under its top. Cycles with two host atoms on wrong sites weren't tried, so the barrier is an upper bound. Its own record lists a doubt.", "r²SCAN": 4.54, "PBEsol": 4.61, "RPBE": 4.34, "optB86b-vdW": 4.4}, {"member": "Cu", "note": "A host atom's hop limits the path, and atoms can take wrong sites well under its top. Cycles with two host atoms on wrong sites weren't tried, so the barrier is an upper bound. Its own record lists a doubt.", "r²SCAN": 4.49, "PBEsol": 4.51, "RPBE": 4.3, "optB86b-vdW": 4.29}, {"member": "Y", "note": "A host atom's hop limits the path, and atoms can take wrong sites well under its top. Cycles with two host atoms on wrong sites weren't tried, so the barrier is an upper bound. Its own record lists a doubt.", "r²SCAN": 4.74, "PBEsol": 4.79, "RPBE": 4.52, "optB86b-vdW": 4.58}, {"member": "Zr", "note": "A host atom's hop limits the path, and atoms can take wrong sites well under its top. Cycles with two host atoms on wrong sites weren't tried, so the barrier is an upper bound. Its own record lists a doubt.", "r²SCAN": 4.88, "PBEsol": 4.92, "RPBE": 4.65, "optB86b-vdW": 4.72}, {"member": "Nb (the host's own)", "note": "A host atom's hop limits the path, and atoms can take wrong sites well under its top. Cycles with two host atoms on wrong sites weren't tried, so the barrier is an upper bound. Its own record lists a doubt.", "r²SCAN": 4.72, "PBEsol": 4.77, "RPBE": 4.5, "optB86b-vdW": 4.57}, {"member": "Mo", "note": "A host atom's hop limits the path, and atoms can take wrong sites well under its top. Cycles with two host atoms on wrong sites weren't tried, so the barrier is an upper bound. Its own record lists a doubt.", "r²SCAN": 5.2, "PBEsol": 5.16, "RPBE": 4.89, "optB86b-vdW": 4.99}, {"member": "Ru", "note": "A host atom's hop limits the path, and atoms can take wrong sites well under its top. Cycles with two host atoms on wrong sites weren't tried, so the barrier is an upper bound. Its own record lists a doubt.", "r²SCAN": 5.19, "PBEsol": 5.16, "RPBE": 4.87, "optB86b-vdW": 4.97}, {"member": "Rh", "note": "A host atom's hop limits the path, and atoms can take wrong sites well under its top. Cycles with two host atoms on wrong sites weren't tried, so the barrier is an upper bound. Its own record lists a doubt.", "r²SCAN": 4.92, "PBEsol": 4.97, "RPBE": 4.66, "optB86b-vdW": 4.73}, {"member": "Pd", "note": "A host atom's hop limits the path, and atoms can take wrong sites well under its top. Cycles with two host atoms on wrong sites weren't tried, so the barrier is an upper bound. Its own record lists a doubt.", "r²SCAN": 4.79, "PBEsol": 4.83, "RPBE": 4.55, "optB86b-vdW": 4.62}, {"member": "Ag", "note": "A host atom's hop limits the path, and atoms can take wrong sites well under its top. Cycles with two host atoms on wrong sites weren't tried, so the barrier is an upper bound. Its own record lists a doubt.", "r²SCAN": 4.75, "PBEsol": 4.81, "RPBE": 4.54, "optB86b-vdW": 4.6}, {"member": "Hf", "note": "A host atom's hop limits the path, and atoms can take wrong sites well under its top. Cycles with two host atoms on wrong sites weren't tried, so the barrier is an upper bound. Its own record lists a doubt.", "r²SCAN": 4.91, "PBEsol": 4.95, "RPBE": 4.68, "optB86b-vdW": 4.74}, {"member": "Ta", "note": "A host atom's hop limits the path, and atoms can take wrong sites well under its top. Cycles with two host atoms on wrong sites weren't tried, so the barrier is an upper bound. Its own record lists a doubt.", "r²SCAN": 5.05, "PBEsol": 5.01, "RPBE": 4.75, "optB86b-vdW": 4.84}, {"member": "W", "r²SCAN": 5.49, "PBEsol": 5.41, "RPBE": 5.14, "optB86b-vdW": 5.19}, {"member": "Re", "r²SCAN": 5.35, "PBEsol": 5.3, "RPBE": 5.01, "optB86b-vdW": 5.11}, {"member": "Os", "note": "A host atom's hop limits the path, and atoms can take wrong sites well under its top. Cycles with two host atoms on wrong sites weren't tried, so the barrier is an upper bound. Its own record lists a doubt.", "r²SCAN": 5.3, "PBEsol": 5.25, "RPBE": 4.96, "optB86b-vdW": 5.06}, {"member": "Ir", "note": "A host atom's hop limits the path, and atoms can take wrong sites well under its top. Cycles with two host atoms on wrong sites weren't tried, so the barrier is an upper bound. Its own record lists a doubt.", "r²SCAN": 5.05, "PBEsol": 5.06, "RPBE": 4.77, "optB86b-vdW": 4.85}, {"member": "Pt", "note": "A host atom's hop limits the path, and atoms can take wrong sites well under its top. Cycles with two host atoms on wrong sites weren't tried, so the barrier is an upper bound. Its own record lists a doubt.", "r²SCAN": 4.92, "PBEsol": 4.97, "RPBE": 4.65, "optB86b-vdW": 4.73}, {"member": "Au", "note": "A host atom's hop limits the path, and atoms can take wrong sites well under its top. Cycles with two host atoms on wrong sites weren't tried, so the barrier is an upper bound. Its own record lists a doubt.", "r²SCAN": 5.12, "PBEsol": 5.1, "RPBE": 4.82, "optB86b-vdW": 4.9}], "agreement": {"margin": 0.05, "all methods": {"on_each_member's_sign": {"agree": 25, "disagree": 0}, "on_each_pair's_order": {"agree": 223, "disagree": 8, "too_close_to_tell": 69}}, "PBEsol against r²SCAN": {"on_each_member's_sign": {"agree": 25, "disagree": 0}, "on_each_pair's_order": {"agree": 231, "disagree": 7, "too_close_to_tell": 62}, "mean_difference": 0.0392, "mean_absolute_difference_as_percent_of_the_mean_size": 1.3, "mean_absolute_difference_in_changes_between_members_as_percent_of_their_mean_size": 30.3}, "RPBE against r²SCAN": {"on_each_member's_sign": {"agree": 25, "disagree": 0}, "on_each_pair's_order": {"agree": 236, "disagree": 1, "too_close_to_tell": 63}, "mean_difference": -0.245, "mean_absolute_difference_as_percent_of_the_mean_size": 5.0, "mean_absolute_difference_in_changes_between_members_as_percent_of_their_mean_size": 26.6}, "optB86b-vdW against r²SCAN": {"on_each_member's_sign": {"agree": 25, "disagree": 0}, "on_each_pair's_order": {"agree": 235, "disagree": 7, "too_close_to_tell": 58}, "mean_difference": -0.166, "mean_absolute_difference_as_percent_of_the_mean_size": 3.6, "mean_absolute_difference_in_changes_between_members_as_percent_of_their_mean_size": 27.6}}}, {"quantity": "the activation energy at a fixed concentration of vacancies, in eV", "methods_and_checks": ["Calculated in the DFT code at 0 K, at r²SCAN's structures, which began from a learned potential's search. The other methods are single points. In compounds, activation energies were on average 51% off the measured ones, and 9 of 10 were too high. That misses our mark for the values."], "members": [{"member": "Sc", "note": "A host atom's hop limits the path, and atoms can take wrong sites well under its top. Cycles with two host atoms on wrong sites weren't tried, so the barrier is an upper bound. Its own record lists a doubt.", "r²SCAN": 4.61, "PBEsol": 4.91, "RPBE": 4.53, "optB86b-vdW": 4.73}, {"member": "Ti", "note": "A host atom's hop limits the path, and atoms can take wrong sites well under its top. Cycles with two host atoms on wrong sites weren't tried, so the barrier is an upper bound. Its own record lists a doubt.", "r²SCAN": 4.69, "PBEsol": 4.76, "RPBE": 4.48, "optB86b-vdW": 4.55}, {"member": "V", "note": "A host atom's hop limits the path, and atoms can take wrong sites well under its top. Cycles with two host atoms on wrong sites weren't tried, so the barrier is an upper bound. Its own record lists a doubt.", "r²SCAN": 4.88, "PBEsol": 4.87, "RPBE": 4.62, "optB86b-vdW": 4.71}, {"member": "Cr", "note": "A host atom's hop limits the path, and atoms can take wrong sites well under its top. Cycles with two host atoms on wrong sites weren't tried, so the barrier is an upper bound. Its own record lists a doubt.", "r²SCAN": 4.74, "PBEsol": 4.73, "RPBE": 4.46, "optB86b-vdW": 4.49}, {"member": "Mn", "note": "A host atom's hop limits the path, and atoms can take wrong sites well under its top. Cycles with two host atoms on wrong sites weren't tried, so the barrier is an upper bound. Its own record lists a doubt.", "r²SCAN": 4.56, "PBEsol": 4.62, "RPBE": 4.36, "optB86b-vdW": 4.43}, {"member": "Fe", "note": "A host atom's hop limits the path, and atoms can take wrong sites well under its top. Cycles with two host atoms on wrong sites weren't tried, so the barrier is an upper bound. Its own record lists a doubt.", "r²SCAN": 4.54, "PBEsol": 4.59, "RPBE": 4.33, "optB86b-vdW": 4.39}, {"member": "Co", "note": "A host atom's hop limits the path, and atoms can take wrong sites well under its top. Cycles with two host atoms on wrong sites weren't tried, so the barrier is an upper bound. Its own record lists a doubt.", "r²SCAN": 4.4, "PBEsol": 4.46, "RPBE": 4.21, "optB86b-vdW": 4.25}, {"member": "Ni", "note": "A host atom's hop limits the path, and atoms can take wrong sites well under its top. Cycles with two host atoms on wrong sites weren't tried, so the barrier is an upper bound. Its own record lists a doubt.", "r²SCAN": 4.33, "PBEsol": 4.45, "RPBE": 4.19, "optB86b-vdW": 4.23}, {"member": "Cu", "note": "A host atom's hop limits the path, and atoms can take wrong sites well under its top. Cycles with two host atoms on wrong sites weren't tried, so the barrier is an upper bound. Its own record lists a doubt.", "r²SCAN": 4.34, "PBEsol": 4.41, "RPBE": 4.19, "optB86b-vdW": 4.17}, {"member": "Y", "note": "A host atom's hop limits the path, and atoms can take wrong sites well under its top. Cycles with two host atoms on wrong sites weren't tried, so the barrier is an upper bound. Its own record lists a doubt.", "r²SCAN": 4.46, "PBEsol": 4.56, "RPBE": 4.28, "optB86b-vdW": 4.34}, {"member": "Zr", "note": "A host atom's hop limits the path, and atoms can take wrong sites well under its top. Cycles with two host atoms on wrong sites weren't tried, so the barrier is an upper bound. Its own record lists a doubt.", "r²SCAN": 4.74, "PBEsol": 4.79, "RPBE": 4.53, "optB86b-vdW": 4.59}, {"member": "Mo", "note": "A host atom's hop limits the path, and atoms can take wrong sites well under its top. Cycles with two host atoms on wrong sites weren't tried, so the barrier is an upper bound. Its own record lists a doubt.", "r²SCAN": 4.98, "PBEsol": 4.97, "RPBE": 4.71, "optB86b-vdW": 4.8}, {"member": "Ru", "note": "A host atom's hop limits the path, and atoms can take wrong sites well under its top. Cycles with two host atoms on wrong sites weren't tried, so the barrier is an upper bound. Its own record lists a doubt.", "r²SCAN": 4.79, "PBEsol": 4.81, "RPBE": 4.54, "optB86b-vdW": 4.63}, {"member": "Rh", "note": "A host atom's hop limits the path, and atoms can take wrong sites well under its top. Cycles with two host atoms on wrong sites weren't tried, so the barrier is an upper bound. Its own record lists a doubt.", "r²SCAN": 4.55, "PBEsol": 4.65, "RPBE": 4.35, "optB86b-vdW": 4.42}, {"member": "Pd", "note": "A host atom's hop limits the path, and atoms can take wrong sites well under its top. Cycles with two host atoms on wrong sites weren't tried, so the barrier is an upper bound. Its own record lists a doubt.", "r²SCAN": 4.5, "PBEsol": 4.6, "RPBE": 4.32, "optB86b-vdW": 4.39}, {"member": "Ag", "note": "A host atom's hop limits the path, and atoms can take wrong sites well under its top. Cycles with two host atoms on wrong sites weren't tried, so the barrier is an upper bound. Its own record lists a doubt.", "r²SCAN": 4.55, "PBEsol": 4.68, "RPBE": 4.39, "optB86b-vdW": 4.45}, {"member": "Hf", "note": "A host atom's hop limits the path, and atoms can take wrong sites well under its top. Cycles with two host atoms on wrong sites weren't tried, so the barrier is an upper bound. Its own record lists a doubt.", "r²SCAN": 4.78, "PBEsol": 4.83, "RPBE": 4.56, "optB86b-vdW": 4.63}, {"member": "Ta", "note": "A host atom's hop limits the path, and atoms can take wrong sites well under its top. Cycles with two host atoms on wrong sites weren't tried, so the barrier is an upper bound. Its own record lists a doubt.", "r²SCAN": 5.04, "PBEsol": 5.01, "RPBE": 4.75, "optB86b-vdW": 4.84}, {"member": "W", "r²SCAN": 5.26, "PBEsol": 5.21, "RPBE": 4.94, "optB86b-vdW": 4.99}, {"member": "Re", "r²SCAN": 4.95, "PBEsol": 4.96, "RPBE": 4.67, "optB86b-vdW": 4.77}, {"member": "Os", "note": "A host atom's hop limits the path, and atoms can take wrong sites well under its top. Cycles with two host atoms on wrong sites weren't tried, so the barrier is an upper bound. Its own record lists a doubt.", "r²SCAN": 4.82, "PBEsol": 4.83, "RPBE": 4.55, "optB86b-vdW": 4.64}, {"member": "Ir", "note": "A host atom's hop limits the path, and atoms can take wrong sites well under its top. Cycles with two host atoms on wrong sites weren't tried, so the barrier is an upper bound. Its own record lists a doubt.", "r²SCAN": 4.56, "PBEsol": 4.65, "RPBE": 4.36, "optB86b-vdW": 4.44}, {"member": "Pt", "note": "A host atom's hop limits the path, and atoms can take wrong sites well under its top. Cycles with two host atoms on wrong sites weren't tried, so the barrier is an upper bound. Its own record lists a doubt.", "r²SCAN": 4.49, "PBEsol": 4.61, "RPBE": 4.29, "optB86b-vdW": 4.37}, {"member": "Au", "note": "A host atom's hop limits the path, and atoms can take wrong sites well under its top. Cycles with two host atoms on wrong sites weren't tried, so the barrier is an upper bound. Its own record lists a doubt.", "r²SCAN": 4.75, "PBEsol": 4.81, "RPBE": 4.52, "optB86b-vdW": 4.61}], "agreement": {"margin": 0.05, "all methods": {"on_each_member's_sign": {"agree": 24, "disagree": 0}, "on_each_pair's_order": {"agree": 213, "disagree": 7, "too_close_to_tell": 56}}, "PBEsol against r²SCAN": {"on_each_member's_sign": {"agree": 24, "disagree": 0}, "on_each_pair's_order": {"agree": 215, "disagree": 7, "too_close_to_tell": 54}, "mean_difference": 0.0608, "mean_absolute_difference_as_percent_of_the_mean_size": 1.5, "mean_absolute_difference_in_changes_between_members_as_percent_of_their_mean_size": 28.4}, "RPBE against r²SCAN": {"on_each_member's_sign": {"agree": 24, "disagree": 0}, "on_each_pair's_order": {"agree": 224, "disagree": 1, "too_close_to_tell": 51}, "mean_difference": -0.216, "mean_absolute_difference_as_percent_of_the_mean_size": 4.6, "mean_absolute_difference_in_changes_between_members_as_percent_of_their_mean_size": 23.6}, "optB86b-vdW against r²SCAN": {"on_each_member's_sign": {"agree": 24, "disagree": 0}, "on_each_pair's_order": {"agree": 222, "disagree": 7, "too_close_to_tell": 47}, "mean_difference": -0.144, "mean_absolute_difference_as_percent_of_the_mean_size": 3.3, "mean_absolute_difference_in_changes_between_members_as_percent_of_their_mean_size": 24.7}}}, {"quantity": "the binding energy of the lowest pair of the guest and a vacancy, positive where they attract, in eV", "methods_and_checks": ["Calculated in the DFT code at 0 K, at r²SCAN's structures, which began from a learned potential's search. The other methods are single points. In compounds, activation energies were on average 51% off the measured ones, and 9 of 10 were too high. That misses our mark for the values."], "members": [{"member": "Sc", "note": "A host atom's hop limits the path, and atoms can take wrong sites well under its top. Cycles with two host atoms on wrong sites weren't tried, so the barrier is an upper bound. Its own record lists a doubt.", "r²SCAN": 0.15, "PBEsol": 0.13, "RPBE": 0.14, "optB86b-vdW": 0.13}, {"member": "Ti", "note": "A host atom's hop limits the path, and atoms can take wrong sites well under its top. Cycles with two host atoms on wrong sites weren't tried, so the barrier is an upper bound. Its own record lists a doubt.", "r²SCAN": 0.04, "PBEsol": 0.03, "RPBE": 0.03, "optB86b-vdW": 0.03}, {"member": "V", "note": "A host atom's hop limits the path, and atoms can take wrong sites well under its top. Cycles with two host atoms on wrong sites weren't tried, so the barrier is an upper bound. Its own record lists a doubt.", "r²SCAN": 0.1, "PBEsol": 0.1, "RPBE": 0.08, "optB86b-vdW": 0.09}, {"member": "Cr", "note": "A host atom's hop limits the path, and atoms can take wrong sites well under its top. Cycles with two host atoms on wrong sites weren't tried, so the barrier is an upper bound. Its own record lists a doubt.", "r²SCAN": 0.19, "PBEsol": 0.28, "RPBE": 0.25, "optB86b-vdW": 0.27}, {"member": "Mn", "note": "A host atom's hop limits the path, and atoms can take wrong sites well under its top. Cycles with two host atoms on wrong sites weren't tried, so the barrier is an upper bound. Its own record lists a doubt.", "r²SCAN": 0.15, "PBEsol": 0.35, "RPBE": 0.25, "optB86b-vdW": 0.32}, {"member": "Fe", "note": "A host atom's hop limits the path, and atoms can take wrong sites well under its top. Cycles with two host atoms on wrong sites weren't tried, so the barrier is an upper bound. Its own record lists a doubt.", "r²SCAN": 0.23, "PBEsol": 0.31, "RPBE": 0.28, "optB86b-vdW": 0.3}, {"member": "Co", "note": "A host atom's hop limits the path, and atoms can take wrong sites well under its top. Cycles with two host atoms on wrong sites weren't tried, so the barrier is an upper bound. Its own record lists a doubt.", "r²SCAN": 0.27, "PBEsol": 0.27, "RPBE": 0.24, "optB86b-vdW": 0.26}, {"member": "Ni", "note": "A host atom's hop limits the path, and atoms can take wrong sites well under its top. Cycles with two host atoms on wrong sites weren't tried, so the barrier is an upper bound. Its own record lists a doubt.", "r²SCAN": 0.21, "PBEsol": 0.17, "RPBE": 0.15, "optB86b-vdW": 0.16}, {"member": "Cu", "note": "A host atom's hop limits the path, and atoms can take wrong sites well under its top. Cycles with two host atoms on wrong sites weren't tried, so the barrier is an upper bound. Its own record lists a doubt.", "r²SCAN": 0.14, "PBEsol": 0.1, "RPBE": 0.12, "optB86b-vdW": 0.12}, {"member": "Y", "note": "A host atom's hop limits the path, and atoms can take wrong sites well under its top. Cycles with two host atoms on wrong sites weren't tried, so the barrier is an upper bound. Its own record lists a doubt.", "r²SCAN": 0.27, "PBEsol": 0.23, "RPBE": 0.24, "optB86b-vdW": 0.24}, {"member": "Zr", "note": "A host atom's hop limits the path, and atoms can take wrong sites well under its top. Cycles with two host atoms on wrong sites weren't tried, so the barrier is an upper bound. Its own record lists a doubt.", "r²SCAN": 0.14, "PBEsol": 0.12, "RPBE": 0.12, "optB86b-vdW": 0.12}, {"member": "Mo", "note": "A host atom's hop limits the path, and atoms can take wrong sites well under its top. Cycles with two host atoms on wrong sites weren't tried, so the barrier is an upper bound. Its own record lists a doubt.", "r²SCAN": 0.22, "PBEsol": 0.19, "RPBE": 0.18, "optB86b-vdW": 0.19}, {"member": "Ru", "note": "A host atom's hop limits the path, and atoms can take wrong sites well under its top. Cycles with two host atoms on wrong sites weren't tried, so the barrier is an upper bound. Its own record lists a doubt.", "r²SCAN": 0.4, "PBEsol": 0.35, "RPBE": 0.33, "optB86b-vdW": 0.34}, {"member": "Rh", "note": "A host atom's hop limits the path, and atoms can take wrong sites well under its top. Cycles with two host atoms on wrong sites weren't tried, so the barrier is an upper bound. Its own record lists a doubt.", "r²SCAN": 0.37, "PBEsol": 0.31, "RPBE": 0.3, "optB86b-vdW": 0.31}, {"member": "Pd", "note": "A host atom's hop limits the path, and atoms can take wrong sites well under its top. Cycles with two host atoms on wrong sites weren't tried, so the barrier is an upper bound. Its own record lists a doubt.", "r²SCAN": 0.29, "PBEsol": 0.23, "RPBE": 0.23, "optB86b-vdW": 0.23}, {"member": "Ag", "note": "A host atom's hop limits the path, and atoms can take wrong sites well under its top. Cycles with two host atoms on wrong sites weren't tried, so the barrier is an upper bound. Its own record lists a doubt.", "r²SCAN": 0.19, "PBEsol": 0.13, "RPBE": 0.15, "optB86b-vdW": 0.15}, {"member": "Hf", "note": "A host atom's hop limits the path, and atoms can take wrong sites well under its top. Cycles with two host atoms on wrong sites weren't tried, so the barrier is an upper bound. Its own record lists a doubt.", "r²SCAN": 0.13, "PBEsol": 0.12, "RPBE": 0.12, "optB86b-vdW": 0.12}, {"member": "Ta", "note": "A host atom's hop limits the path, and atoms can take wrong sites well under its top. Cycles with two host atoms on wrong sites weren't tried, so the barrier is an upper bound. Its own record lists a doubt.", "r²SCAN": 0.0, "PBEsol": 0.0, "RPBE": 0.0, "optB86b-vdW": 0.0}, {"member": "W", "r²SCAN": 0.23, "PBEsol": 0.2, "RPBE": 0.2, "optB86b-vdW": 0.2}, {"member": "Re", "r²SCAN": 0.4, "PBEsol": 0.34, "RPBE": 0.34, "optB86b-vdW": 0.34}, {"member": "Os", "note": "A host atom's hop limits the path, and atoms can take wrong sites well under its top. Cycles with two host atoms on wrong sites weren't tried, so the barrier is an upper bound. Its own record lists a doubt.", "r²SCAN": 0.48, "PBEsol": 0.42, "RPBE": 0.41, "optB86b-vdW": 0.42}, {"member": "Ir", "note": "A host atom's hop limits the path, and atoms can take wrong sites well under its top. Cycles with two host atoms on wrong sites weren't tried, so the barrier is an upper bound. Its own record lists a doubt.", "r²SCAN": 0.49, "PBEsol": 0.41, "RPBE": 0.41, "optB86b-vdW": 0.41}, {"member": "Pt", "note": "A host atom's hop limits the path, and atoms can take wrong sites well under its top. Cycles with two host atoms on wrong sites weren't tried, so the barrier is an upper bound. Its own record lists a doubt.", "r²SCAN": 0.43, "PBEsol": 0.36, "RPBE": 0.36, "optB86b-vdW": 0.36}, {"member": "Au", "note": "A host atom's hop limits the path, and atoms can take wrong sites well under its top. Cycles with two host atoms on wrong sites weren't tried, so the barrier is an upper bound. Its own record lists a doubt.", "r²SCAN": 0.36, "PBEsol": 0.28, "RPBE": 0.29, "optB86b-vdW": 0.29}], "agreement": {"margin": 0.05, "all methods": {"on_each_member's_sign": {"agree": 22, "disagree": 0, "too_close_to_tell": 2}, "on_each_pair's_order": {"agree": 179, "disagree": 8, "too_close_to_tell": 89}}, "PBEsol against r²SCAN": {"on_each_member's_sign": {"agree": 22, "disagree": 0, "too_close_to_tell": 2}, "on_each_pair's_order": {"agree": 182, "disagree": 8, "too_close_to_tell": 86}, "mean_difference": -0.0187, "mean_absolute_difference_as_percent_of_the_mean_size": 20.2, "mean_absolute_difference_in_changes_between_members_as_percent_of_their_mean_size": 39.5}, "RPBE against r²SCAN": {"on_each_member's_sign": {"agree": 22, "disagree": 0, "too_close_to_tell": 2}, "on_each_pair's_order": {"agree": 188, "disagree": 2, "too_close_to_tell": 86}, "mean_difference": -0.0275, "mean_absolute_difference_as_percent_of_the_mean_size": 18.4, "mean_absolute_difference_in_changes_between_members_as_percent_of_their_mean_size": 31.1}, "optB86b-vdW against r²SCAN": {"on_each_member's_sign": {"agree": 22, "disagree": 0, "too_close_to_tell": 2}, "on_each_pair's_order": {"agree": 184, "disagree": 7, "too_close_to_tell": 85}, "mean_difference": -0.02, "mean_absolute_difference_as_percent_of_the_mean_size": 19.0, "mean_absolute_difference_in_changes_between_members_as_percent_of_their_mean_size": 35.7}}}]}